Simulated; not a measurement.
{"formula": "ZnCr3O(PO4)3", "space_group": "P2_1/m", "property": "orbital make-up of the electronic states", "method": {"name": "r²SCAN+U (U = 1 eV on Cr), with Löwdin's projections of the states", "program": "our DFT code", "known_error": "In our tests on eleven compounds of Cr to Ni, VASP's U, which acts on other orbitals than our DFT code's, gave the d states 1 to 9 points more of the valence edge, in one made the lowest empty state another band's, and moved the d states' centre up by up to 0.4 eV and the anion's p down by up to 0.6 in the five where those were compared, while another choice of orbitals often changes a share by 10 to 60% of itself."}, "notes": ["Our DFT code projects the states on free atoms' orbitals, made orthogonal by Löwdin's method, and our own script averages over energy, so counts and shares are approximate.", "A shell's centre is the mean energy of the middle 80% of its filled states, over all its element's atoms, and its marks are the means around their 10% and 90% points. Its count includes its share of the bonds, so a formally empty shell has one too.", "What a shell has below the lowest energy that is counted, as in the 2s bands of N, O and F, is left out, so its count can be short.", "In our tests against measurement (in arXiv:1505.05245 and arXiv:2007.11150), r²SCAN put the d states of Zn and Cd 1.6 to 3.2 eV too high.", "Energies are from the valence-band top, and states are counted down to −12 eV, or −17 for Zn 3d. A shell may have gaps between its marks, so its centre is a mean and needn't be a level. Weight in a distant band can pull a mark far out, and the centre too.", "The U lowers the filled states of the shell that it acts on and raises the empty ones, so these figures depend on its size.", "The shares of the highest filled and the lowest empty state are means over any states that are degenerate with them. Those within 0.3 eV can differ, since a flatter band nearby can outweigh that state.", "The rest of the states lies in shells that aren't named, such as most elements' outer s, or in no orbital, as between the atoms. Most metals' empty p shells aren't projected on, so their neighbours' counts and shares take in part of that weight.", "The remaining notes are on the crystal's structure and ground state.", "In our tests on oxides, the gap in r²SCAN with a U missed measured ones by 0.5 eV on average, and was about as often too wide as too narrow.", "r²SCAN+U can choose the wrong magnetic order, or give one to a crystal that really has none."], "caution": "The crystal's structure or ground state is in some doubt; see the notes after the results.", "structure": {"cell": {"a": 7.28, "b": 6.216, "c": 10.377, "beta": 100.33}, "sites": [["Zn", "2e", 0.3761, 0.25, 0.8545], ["Cr", "2a", 0, 0, 0], ["Cr", "2e", 0.364, 0.25, 0.2023], ["Cr", "2e", 0.7665, 0.25, 0.4466], ["P", "2e", 0.2137, 0.25, 0.4832], ["P", "2e", 0.6937, 0.25, 0.1238], ["P", "2e", 0.7258, 0.25, 0.7686], ["O", "2e", 0.0108, 0.25, 0.4096], ["O", "2e", 0.1231, 0.25, 0.0954], ["O", "2e", 0.343, 0.25, 0.3815], ["O", "2e", 0.4941, 0.25, 0.0408], ["O", "2e", 0.6478, 0.25, 0.2615], ["O", "2e", 0.786, 0.25, 0.6384], ["O", "2e", 0.9027, 0.25, 0.8805], ["O", "4f", 0.2083, 0.5366, 0.8982], ["O", "4f", 0.2594, 0.0558, 0.5738], ["O", "4f", 0.3999, 0.5623, 0.2032]], "relaxed_in": "r²SCAN+U (U = 1 eV on Cr)", "starting_structure": "a calculated one from the Alexandria database"}, "values": {"filled_shells": {"Zn 3d": {"electrons_per_atom": 10.0, "centre_eV": -6.67, "lower_mark_eV": -7.6, "upper_mark_eV": -5.2}, "Cr 3d": {"electrons_per_atom": 4.0, "centre_eV": -2.91, "lower_mark_eV": -6.6, "upper_mark_eV": -0.7}, "P 3p": {"electrons_per_atom": 1.0, "centre_eV": -6.83, "lower_mark_eV": -8.4, "upper_mark_eV": -3.7}, "O 2p": {"electrons_per_atom": 5.0, "centre_eV": -4.6, "lower_mark_eV": -8.2, "upper_mark_eV": -1.9}}, "shares_within_0.3_eV_of_the_valence_band_top_percent": {"O 2p": 51, "Cr 3d": 44, "the rest": 5}, "shares_within_0.3_eV_of_the_conduction_band_bottom_percent": {"Cr 3d": 72, "O 2p": 14, "P 3p": 1, "the rest": 13}, "shares_of_the_highest_filled_state_percent": {"O 2p": 52, "Cr 3d": 43, "the rest": 5}, "shares_of_the_lowest_empty_state_percent": {"Cr 3d": 74, "O 2p": 13, "P 3p": 1, "the rest": 13}, "other_spins_edge_below_the_valence_band_top_eV": 0.32, "other_spins_edge_above_the_conduction_band_bottom_eV": 0.0, "top_and_bottom_have_opposite_spins": false}, "ground_state": {"method": "r²SCAN+U", "program": "our DFT code", "energy_above_hull_meV_per_atom": 73, "magnetic_order": "ferrimagnetic", "kind_of_order_is_decided_in_this_method": false}, "notes_on_the_results": {"notes": ["The remaining notes are on the crystal's structure and ground state.", "The magnetic order is undecided, since the lowest states are too close to rank with confidence.", "The gap depends on the order: in r²SCAN+U and on the same k-points, another state, with opposed spins and no net moment, has a gap that is 0.32 eV wider."]}, "run_times": {"this_property": ["Our DFT code, r²SCAN+U single point with density of states (40 atoms, 48 k-points, 432-point k-mesh for the density of states, spin-polarised): 12 min on 16 vCPUs (AMD EPYC)."]}}